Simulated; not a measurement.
{"formula": "CdIn2GeAs4", "space_group": "I-42m", "property": "point defect", "of": {"defect": "Cd vacancy"}, "method": {"name": "HSE06 supercell at one k-point, with the atoms held where r²SCAN+rVV10 left them after a search in PBEsol, and corrected for its size", "program": "VASP 6.6.1, with our DFT code for the band gap and the permittivities, our DFT code for the step to the valence-band top, and pydefect 0.10.1 for the correction", "known_error": "This sort of defect wasn't checked systematically, but donors' levels deeper than 0.1 eV were 0.3 eV from measured ones on average, and anion vacancies' 0.5 eV. Any check of this hybrid's levels against measurement, here or in the notes, used r²SCAN's step from the supercell's highest filled level to the valence-band top. None was repeated with the hybrid's own step, which is used here. That step is calculated in our DFT code, and is taken to be the same in VASP."}, "caution": "Some of these results are doubtful; see the notes after them.", "structure": {"cell": {"a": 6.024, "c": 11.69}, "sites": [["Cd", "2a", 0, 0, 0], ["In", "4d", 0, 0.5, 0.25], ["Ge", "2b", 0, 0, 0.5], ["As", "8i", 0.235, 0.235, 0.3811]], "relaxed_in": "r²SCAN+rVV10", "starting_structure": "a calculated one from the Alexandria database"}, "values": {"host_band_gap_eV": 0.47, "stable_charges": [2, -2], "further_charges_may_be_stable": true, "transition_levels": [{"charges": "+2/-2", "above_valence_band_eV": null, "below_conduction_band_eV": null}]}, "ground_state": {"method": "r²SCAN+rVV10", "program": "our DFT code", "energy_above_hull_meV_per_atom": 6, "magnetic_order": "none"}, "notes_on_the_results": {"notes": ["Charges from +2 to −2 were calculated, in a supercell of 48 atoms whose images lie 11.2 Å apart. There, at one mean-value k-point, away from Γ, VASP relaxed 16 defect structures with PBEsol, and then, with r²SCAN+rVV10, the best at each charge that the defect held. A relaxation stops, often at its first step in the second functional, once it is predicted to gain under 4 meV more in the first or 8 meV in the second, and that gain is counted. One that runs out of steps may have up to 50 meV left. The size correction (after Kumagai and Oba) uses a static permittivity of 15.4 to 15.5 by axis, from our DFT code's perturbation theory with r²SCAN. That functional gives this crystal a direct gap of only 0.16 eV, so the permittivity is a rough one, from a coarse k-mesh that avoids the points of high symmetry.", "VASP then ran HSE06 on five of the defect's structures and on the perfect cell, with the atoms held. Those are the states that were stable in r²SCAN or might become so, and the hybrid hasn't tested any other charge. The valence-band top is the perfect cell's highest level, moved by HSE06's own step from its k-point to the true top, and the gap of 0.5 eV is HSE06's by our DFT code. The step from the perfect cell's highest filled level to the valence-band top is 0.33 eV, by two HSE06 runs in our DFT code on r²SCAN+rVV10's structures: the perfect supercell at its one k-point, and the crystal's own cell on a k-mesh. Having only one k-point shifts that level, usually downwards through the exact exchange, and counting the step from it cancels that error.", "As the Fermi level rises through the gap, the defect's charge goes from +2 to −2.", "At a charge of −2, its 4 nearest As (at first 2.65 Å away) move about 0.3 Å inwards. At a charge of +2, one As atom nearby moves 2.6 Å, into the empty site, and then has 3 As at 2.50 to 2.58 Å.", "In HSE06 some of the charge is in a band at a charge of −1, so that state is left out.", "At a charge of 0 or above, the vacancy's holes can bond the anions around it in many ways. So further starting structures brought those anions together, or moved one towards the empty site. The most promising new structures, if any, were also relaxed in r²SCAN+rVV10, and count where it finds them clearly lower. A still lower one isn't ruled out. That near the valence-band top, and at so high a charge, (+2/−2) may not lie in the gap at all, given the error of the correction for the cell's size.", "A state at a charge of −1 isn't counted, since some of the charge is in a band.", "At a charge of +2 it has in effect become As on Cd's site beside a vacancy of As. No barrier to that change was calculated, so a plain vacancy may persist, with other levels. Only the nearest neighbours are listed, so longer bonds may be left out.", "The study in r²SCAN has these doubts, which the hybrid hasn't tested. With the Fermi level at the valence-band top, In on Cd's site and a distant vacancy of In together cost 0.7 eV less, so there this vacancy may turn into such a pair.", "A charge of 0 or −1 came out stable in r²SCAN, and here its energy is only an estimate, so the level that skips it may be false.", "Separate calculations, on this crystal or similar ones, suggest that, at a charge of +2 or +1, the vacancy may have a lower structure than this search found. So the values that this is estimated to change most aren't given, and others may be off by some tenths of an eV. The other values and notes are for the structures that were found, which may persist behind a barrier that wasn't calculated.", "The remaining notes are on the crystal's structure and ground state.", "In r²SCAN+rVV10, a gap as narrow as this crystal's is often half the real one, or less."]}, "run_times": {"this_property": ["Our DFT code, r²SCAN single point, 2 runs (8 atoms): 11 s (75 k-points) and 14 s (200 k-points) on 4 vCPUs (AMD EPYC).", "Our DFT code, r²SCAN single point with band energies, 5 runs (8 atoms, 5×5×5 k-mesh): from 8 s (bands at 4 k-points) to 22 s (bands at 70 k-points) on 4 vCPUs (AMD EPYC), summing to 64 s.", "Our DFT code, HSE06 single point (8 atoms, 75 k-points): 41 s on 16 vCPUs (AMD EPYC).", "Our DFT code, HSE06 single point with band energies (8 atoms, 75 k-points, bands at 3 k-points): 69 s on 16 vCPUs (AMD EPYC).", "Our DFT code, r²SCAN DFPT permittivity and Born charges with their ground state (8 atoms, 75 k-points): 11 min on 4 vCPUs (AMD EPYC).", "Our DFT code, r²SCAN DFPT Γ-point phonons with their ground state (8 atoms, 75 k-points): 10 min on 16 vCPUs (AMD EPYC).", "pydefect, finite-size charge corrections, 17 runs: 2 to 4 s each on 4 vCPUs, summing to 42 s.", "Our DFT code, HSE06 single point of the perfect supercell for the step to the valence-band top (48 atoms, 1 k-point): 23 s on 16 vCPUs (Intel Xeon).", "Our DFT code, HSE06 single point with band edges for the step to the valence-band top (8 atoms, 125 k-points): 26 s on 16 vCPUs (Intel Xeon).", "Its runs, timed or not, include those on the perfect crystal, and the semilocal search for the defect's structures."]}}